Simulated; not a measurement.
{"formula": "C6H4Au2Cl6N2S2", "space_group": "C2/c", "property": "relaxed structure and formation energy", "method": {"name": "r²SCAN+rVV10", "program": "dft", "known_error": "On molecular and organic crystals with hydrogen in our tests, none with a Hubbard U, it put 14 formation energies 0.1 eV per atom below their measured enthalpies, and made volumes 5% too small, on average. Its competing phases and elements may have used any of our builds. Put on one zero, their energies agreed within 0.13 meV per atom in nine of ten, but about one magnetic run in fifty ended in another state."}, "notes": ["A learned potential took the relaxation's first steps, and DFT finished it. No distortion of lower symmetry was looked for, except any that an order of spins or orbitals brings, so the crystal may be unstable against one.", "The values with spin–orbit coupling rest on a further run, with no atom moved. All the others leave it out.", "The hull is built from a list of measured and predicted phases of these elements, in the same method. Most of those were relaxed by a learned potential and then loosely by DFT, which in a few left the potential's cell as it was.", "In our tests the cohesive energies of 22 transition metals missed by 0.4 eV per atom on average, and a compound carries its elements' errors in proportion.", "The cohesive energy is relative to free atoms, and not to free molecules.", "An organic compound can lie far above the hull and still keep, since its bonds change only over high barriers.", "The groups are judged by their atoms' distances, and leave out bonds to metals.", "A label such as Au1 counts that element's sites, in the structure's order.", "The formation energy is relative to fcc Au, graphite, N₂ molecules, H₂ molecules, orthorhombic S₈ and Cl₂ molecules.", "Our list of phases has no other structure of this formula, so none was compared."], "caution": "Some of these results are doubtful; see the notes after them.", "values": {"formation_energy_eV_per_atom": -0.181, "energy_above_hull_meV_per_atom": 163, "cohesive_energy_eV_per_atom": 4.13, "band_gap_eV": 1.64, "gap_is_direct": false, "least_direct_gap_eV": 1.66, "density_g_per_cm3": 3.29, "volume_Å3_per_atom": 17.77, "magnetic_order": "none", "formation_energy_with_spin_orbit_eV_per_atom": -0.187, "band_gap_with_spin_orbit_eV": 1.68, "least_direct_gap_with_spin_orbit_eV": 1.7, "covalent_groups_of_non_metals_per_formula_unit": {"C6H4N2S2": 1}, "dimensions_of_bonding": 0, "is_polar": false, "nearest_neighbours_Å": {"C–H": 1.08, "C–N": 1.31, "C–C": 1.36, "C–S": 1.69, "Au–N": 2.03, "Au–Cl": 2.27}, "neighbours": {"Au1": "4 Cl (2 at 2.29 and 2 at 2.30 Å) [AuCl₄ square]", "Au2": "2 N at 2.03 Å (81° apart) and 2 Cl at 2.27 Å [AuN₂Cl₂ square, angles 81 to 94°]", "C1": "2 C at 1.36 and 1.44 Å and 1 N at 1.38 Å", "C2": "1 H at 1.08 Å, 1 C at 1.36 Å and 1 S at 1.71 Å (C–C–S 110°)", "C3": "1 H at 1.08 Å, 1 N at 1.31 Å and 1 S at 1.69 Å (N–C–S 112°)", "N": "2 C at 1.31 and 1.38 Å (114° apart) and 1 Au at 2.03 Å", "H1 and H2": "1 C at 1.08 Å", "S": "2 C at 1.69 and 1.71 Å (92° apart)", "Cl1, Cl2 and Cl3": "1 Au at 2.27 to 2.30 Å"}, "shortest_distances_of_other_pairs_Å": {"Au–Au": 3.63}, "lowest_mixture_of_other_formulas": [{"formula": "NH4Cl", "space_group": "P-43m", "share_of_atoms": 0.273, "formation_energy_eV_per_atom": -0.706, "structure_is_from": "the Materials Project"}, {"formula": "C", "share_of_atoms": 0.273}, {"formula": "AuSCl5", "space_group": "P2_1/c", "share_of_atoms": 0.239, "formation_energy_eV_per_atom": -0.427, "structure_is_from": "the Materials Project"}, {"formula": "AuSCl", "space_group": "R-3", "share_of_atoms": 0.171, "formation_energy_eV_per_atom": -0.275, "structure_is_by_analogy": true}, {"formula": "N2", "space_group": "P4_2/mnm", "share_of_atoms": 0.045, "formation_energy_eV_per_atom": -0.047, "structure_is_from": "the Materials Project"}], "energy_above_that_mixture_meV_per_atom": 163}, "measured": ["Measured at 100 K: a = 9.399 Å, b = 16.174 Å, c = 10.560 Å and β = 97.94° (Notash et al., Dalton Transactions, 2013; COD 7022545). The relaxed volume is 1.7% smaller. In the measured cell, the relaxed fractional coordinates put every atom but H within 0.09 Å of its measured place, and every H within 0.16 Å. A measured place of H is often rough, above all where it was found with X-rays, which hardly see H and put it too near the atom that it is bonded to.", "Measured: volume 18.07 Å³/atom (100 K, diffraction)."], "structure": {"cell": {"a": 9.18, "b": 16.217, "c": 10.536, "beta": 94.53}, "sites": [["Au", "4c", 0.25, 0.25, 0], ["Au", "4e", 0, 0.2428, 0.25], ["C", "8f", 0.0737, 0.0702, 0.2788], ["C", "8f", 0.1654, 0.0078, 0.3186], ["C", "8f", 0.2292, 0.3553, 0.648], ["N", "8f", 0.136, 0.1473, 0.2999], ["H", "8f", 0.1448, 0.0577, 0.8172], ["H", "8f", 0.1626, 0.3014, 0.6252], ["S", "8f", 0.1713, 0.4531, 0.62], ["Cl", "8f", 0.0314, 0.1882, 0.9336], ["Cl", "8f", 0.1501, 0.3768, 0.9508], ["Cl", "8f", 0.1661, 0.3407, 0.3154]], "relaxed_in": "r²SCAN+rVV10", "before_relaxation": {"source": "a measured one from the Crystallography Open Database", "space_group": "C2/c", "cell": {"a": 9.399, "b": 16.174, "c": 10.56, "beta": 97.94}, "sites": [["Au", "4c", 0.25, 0.25, 0], ["Au", "4e", 0, 0.2408, 0.25], ["C", "8f", 0.0745, 0.0667, 0.2787], ["C", "8f", 0.1677, 0.0069, 0.3179], ["C", "8f", 0.2291, 0.3572, 0.648], ["N", "8f", 0.1359, 0.146, 0.2995], ["H", "8f", 0.1456, 0.0504, 0.8117], ["H", "8f", 0.1711, 0.3096, 0.6281], ["S", "8f", 0.1696, 0.4549, 0.6196], ["Cl", "8f", 0.0337, 0.1868, 0.9412], ["Cl", "8f", 0.1483, 0.3745, 0.9436], ["Cl", "8f", 0.1668, 0.3381, 0.3122]]}}, "notes_on_the_results": {"notes": ["The strongest bonds, judged by their lengths, form separate AuC₆N₂H₄S₂Cl₂ and AuCl₄ groups, and the shortest contact between those is H–Cl at 2.60 Å. Between atoms other than H it is S–Cl at 3.23 Å.", "The relaxed crystal is itself among the listed phases, and the Materials Project or the COD lists a sample in its space group.", "No moments survive from a start with parallel spins.", "The band gap is indirect, from the zone-boundary point k = (0, 1, 0) to Γ. The least direct gap lies at Γ. Here k is in the reciprocal axes of the conventional cell.", "In our tests on crystals of molecules, so narrow a gap in r²SCAN+rVV10 was typically 25 to 40% narrower than HSE06's."]}, "run_times": {"relaxation_and_ground_state": ["The learned potential PET-MAD, first guess at the structure, which DFT may not use (44 atoms): 18 s on 4 vCPUs (AMD EPYC).", "r²SCAN+rVV10 single point, 2 runs (44 atoms, 12 k-points): 13 s and 14 s (spin-polarised) on 16 vCPUs.", "r²SCAN+rVV10 relaxation, 3 runs (44 atoms): from 10 s (18 k-points, 2 steps) to 24 s (12 k-points, 10 steps) on 16 vCPUs (AMD EPYC), summing to 56 s.", "r²SCAN+rVV10 single point with band energies, 2 runs (44 atoms, 18 k-points): 9 s (bands at 10 k-points) and 19 s (bands at 52 k-points) on 16 vCPUs (AMD EPYC).", "r²SCAN+rVV10+SOC single point with band energies (44 atoms, 12 k-points, bands at 11 k-points): 19 s on 16 vCPUs (AMD EPYC).", "Together these used 36 vCPU-minutes."]}}